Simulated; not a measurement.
{"formula": "LaNi5Ge3", "space_group": "Cmcm", "property": "relaxed structure and formation energy", "method": {"name": "r²SCAN", "program": "dft", "known_error": "On alloys and other crystals with few anions or none in our tests, it missed measured formation enthalpies by 0.05 eV per atom and volumes by 1.5% on average. Its competing phases and elements may have used any of our builds. Put on one zero, their energies agreed within 0.13 meV per atom in nine of ten, but about one magnetic run in fifty ended in another state."}, "notes": ["A learned potential took the relaxation's first steps, and DFT finished it. No distortion of lower symmetry was looked for, except any that an order of spins or orbitals brings, so the crystal may be unstable against one.", "The hull is built from a list of measured and predicted phases of these elements, in the same method. Most of those were relaxed by a learned potential and then loosely by DFT, which in a few left the potential's cell as it was.", "In our tests the cohesive energies of 22 transition metals missed by 0.4 eV per atom on average, and a compound carries its elements' errors in proportion.", "The states at the Fermi level are averaged over about 0.1 eV.", "A label such as Ni1 counts that element's sites, in the structure's order.", "The formation energy is relative to double hcp La, ferromagnetic fcc Ni and diamond Ge."], "caution": "Some of these results are doubtful; see the notes after them.", "structure": {"cell": {"a": 3.768, "b": 12.02, "c": 11.806}, "sites": [["La", "4c", 0, 0.1645, 0.25], ["Ni", "4a", 0, 0, 0], ["Ni", "8f", 0, 0.193, 0.5662], ["Ni", "8f", 0, 0.4506, 0.1447], ["Ge", "4c", 0, 0.8902, 0.25], ["Ge", "8f", 0, 0.3803, 0.5397]], "relaxed_in": "r²SCAN", "before_relaxation": {"source": "a calculated one from the Alexandria database", "space_group": "Cmcm", "cell": {"a": 3.796, "b": 12.14, "c": 11.913}, "sites": [["La", "4c", 0, 0.1635, 0.25], ["Ni", "4a", 0, 0, 0], ["Ni", "8f", 0, 0.1932, 0.566], ["Ni", "8f", 0, 0.4497, 0.1447], ["Ge", "4c", 0, 0.8888, 0.25], ["Ge", "8f", 0, 0.3804, 0.5413]]}}, "values": {"formation_energy_eV_per_atom": -0.519, "energy_above_hull_meV_per_atom": 0, "cohesive_energy_eV_per_atom": 4.83, "band_gap_eV": 0.0, "states_at_fermi_level_per_eV_per_atom": 0.54, "unenhanced_sommerfeld_coefficient_mJ_per_K2_per_mol_of_atoms": 1.26, "density_g_per_cm3": 8.08, "volume_Å3_per_atom": 14.85, "magnetic_order": "none", "dimensions_of_bonding": 3, "is_polar": false, "nearest_neighbours_Å": {"Ni–Ge": 2.27, "La–Ge": 3.16}, "neighbours": {"La": "7 Ge (4 at 3.16 and 3 at 3.30 Å), 14 Ni at 3.35 to 3.75 Å and 2 La at 3.77 Å", "Ni1": "4 Ge at 2.42 Å, 6 Ni (2 at 2.45 and 4 at 2.61 Å) and 2 La at 3.55 Å [2 more Ge at 3.23 Å]", "Ni2": "4 Ge (1 at 2.27, 1 at 2.39 and 2 at 2.43 Å), 5 Ni (1 at 2.45, 2 at 2.72 and 2 at 2.81 Å) and 2 La at 3.35 Å", "Ni3": "4 Ge (1 at 2.33, 2 at 2.37 and 1 at 2.38 Å), 5 Ni (1 at 2.49, 2 at 2.61 and 2 at 2.72 Å) and 2 La at 3.42 Å", "Ge1": "6 Ni (4 at 2.37 and 2 at 2.39 Å) and 3 La at 3.30 Å [2 more Ni at 3.23 Å]", "Ge2": "7 Ni at 2.27 to 2.43 Å, 1 Ge at 3.03 Å and 2 La at 3.16 Å"}, "lowest_mixture_of_other_formulas": [{"formula": "LaNi2Ge2", "space_group": "I4/mmm", "share_of_atoms": 0.556, "formation_energy_eV_per_atom": -0.701, "structure_is_from": "the Materials Project"}, {"formula": "Ni3Ge", "space_group": "Pm-3m", "share_of_atoms": 0.444, "formation_energy_eV_per_atom": -0.244, "structure_is_from": "the Materials Project"}], "energy_above_that_mixture_meV_per_atom": -20}, "notes_on_the_results": {"notes": ["Learned potentials relaxed some other structures of this formula and put them higher, and DFT didn't calculate them, so one may still be lower. The nearest is in space group Pnma, and is estimated to lie about 35 meV per atom higher.", "The relaxed crystal is itself among the listed phases, one from Alexandria.", "No lower state came from starting with parallel or opposed spins."]}, "run_times": {"relaxation_and_ground_state": ["The learned potential PET-OMat, first guess at the structure, which DFT may not use (18 atoms): 12 s on 4 vCPUs (AMD EPYC).", "r²SCAN single point, 2 runs (18 atoms): 33 s (40 k-points, spin-polarised) and 45 s (180 k-points, light settings) on 4 vCPUs (Intel Xeon).", "r²SCAN single point, 10 runs (18 atoms): from 13 s to 51 s (both of those: 180 k-points, spin-polarised, light settings) on 16 vCPUs, summing to 4.8 min.", "r²SCAN relaxation (18 atoms, 180 k-points, 5 steps): 25 s on 16 vCPUs (Intel Xeon).", "r²SCAN single point with band energies (18 atoms, 192 k-points, bands at 147 k-points): 48 s on 16 vCPUs (Intel Xeon).", "Together these used 1.7 vCPU-hours."]}}